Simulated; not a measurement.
{"formula": "Ba3SrTa2O9", "space_group": "P6_3/mmc", "property": "Seebeck coefficient against doping and temperature", "of": {"carriers": "holes"}, "method": {"name": "Boltzmann equation at a constant relaxation time, on r²SCAN's bands with spin–orbit coupling", "program": "The DFT code and BoltzTraP2 26.3.1", "known_error": "In our only tests with gaps over 1 eV in r²SCAN, on three oxides and TiCoSb, whose gaps reach 2.2 eV, it fell short of all 14 measured coefficients, typically by a third. Our checks add no k-points between the lines that a note describes, so a value can occasionally be off by several times what they show, above all where many bands cross near an edge, as in a supercell."}, "notes": ["Each mass is that of one parabolic band with as many holes and the same conductivity or Seebeck coefficient.", "While one sign of carrier conducts, the coefficient depends on how the relaxation time changes with energy, and not on its length. The second set of values has scattering in proportion to the density of states, which in doped crystals missed measurements by more, nearly always falling short, and sometimes had the wrong sign.", "Doping only moves the Fermi level in the static crystal's bands, which is crude at 10²¹ per cm³. Phonon drag and polarons are left out, and whether the crystal can be so doped or so heated isn't calculated.", "The remaining notes are on the crystal's structure and ground state.", "A real form can lie above another if it is made at high pressure or temperature. DFT can also misrank two forms, as r²SCAN puts rutile above anatase, and hcp Co above bcc.", "In a wide-gap oxide of Ti, V, Nb, Ta, Mo or W, the gap in r²SCAN is typically 0 to 15% below the measured edge of absorption, by our tests."], "caution": "Some of these results are doubtful; see the notes after them.", "values": {"net_doping_per_cm3": [1e+18, 1e+19, 1e+20, 1e+21], "seebeck_coefficient_microvolt_per_K": {"300 K": [646, 448, 252, 78], "600 K": [729, 530, 333, 150], "900 K": [784, 585, 388, 198]}, "seebeck_coefficient_with_scattering_by_density_of_states_microvolt_per_K": {"300 K": [612, 414, 221, 41], "600 K": [681, 483, 285, 91], "900 K": [728, 529, 331, 137]}, "seebeck_coefficient_by_axis_microvolt_per_K": {"a": {"300 K": [648, 450, 254, 77], "600 K": [727, 529, 331, 147], "900 K": [780, 582, 384, 194]}, "c": {"300 K": [null, null, null, null], "600 K": [null, null, null, null], "900 K": [null, null, null, null]}}, "conductivity_over_relaxation_time_1e18_per_ohm_m_s": {"300 K": [0.0084, 0.084, 0.82, 6.7], "600 K": [0.0064, 0.064, 0.63, 5.3], "900 K": [0.0047, 0.047, 0.47, 4.2]}, "conductivity_over_relaxation_time_by_axis_1e18_per_ohm_m_s": {"a": {"300 K": [0.012, 0.12, 1.2, 9.9], "600 K": [0.0093, 0.093, 0.91, 7.7], "900 K": [0.0068, 0.068, 0.67, 5.9]}, "c": {"300 K": [null, null, null, null], "600 K": [null, null, null, null], "900 K": [null, null, null, null]}}, "fermi_level_below_the_valence_band_top_eV": {"300 K": [-0.14, -0.08, -0.01, 0.09], "600 K": [-0.33, -0.21, -0.09, 0.06], "900 K": [-0.55, -0.37, -0.19, 0.01]}, "conductivity_mass_in_electron_masses": {"300 K": [3.4, 3.4, 3.4, 4.2], "600 K": [4.4, 4.4, 4.5, 5.3], "900 K": [5.9, 5.9, 6.0, 6.8]}, "seebeck_mass_in_electron_masses": {"300 K": [3.3, 3.3, 3.2, 2.7], "600 K": [3.1, 3.1, 3.1, 3.1], "900 K": [3.2, 3.2, 3.2, 3.2]}, "highest_power_factor_over_relaxation_time_1e10_W_per_m_K2_s": {"300 K": 6.2, "600 K": 12, "900 K": 16}, "doping_at_that_power_factor_per_cm3": {"300 K": 3e+20, "600 K": 8e+20, "900 K": 1e+21}, "seebeck_coefficient_at_that_power_factor_microvolt_per_K": {"300 K": 168, "600 K": 169, "900 K": 198}, "gap_of_these_bands_eV": 4.4}, "structure": {"cell": {"a": 6.025, "c": 15.852}, "sites": [["Ba", "2b", 0, 0, 0.25], ["Ba", "4f", "1/3", "2/3", 0.1237], ["Sr", "2a", 0, 0, 0], ["Ta", "4f", "1/3", "2/3", 0.6564], ["O", "6h", 0.5178, 0.0356, 0.25], ["O", "12k", 0.1731, 0.3462, 0.6021]], "relaxed_in": "r²SCAN", "starting_structure": "a calculated one from the Materials Project"}, "ground_state": {"method": "r²SCAN", "program": "dft", "energy_above_hull_meV_per_atom": 15, "magnetic_order": "none"}, "notes_on_the_results": {"notes": ["The bands have a gap of 4.40 eV, against a gap of 4.47 eV without spin–orbit coupling.", "The sums count the calculated bands' states within 1.2 eV of the band edges, with BoltzTraP2's limit on the Fermi function's argument (fd._FD_XMAX) set to 60. For the second set, our script finds the mean squared velocity at each energy in bins of 0.005 meV, on up to eight randomly shifted k-meshes.", "BoltzTraP2 interpolated the bands from 70 k-points that symmetry leaves distinct, and misses further points near the edges by about 1 meV. The crystal's lattice planes lie up to 15.9 Å apart, so each k-point near a band edge was put on a line of 12 across the zone, at right angles to those planes. As a check, the sums were repeated with lines of half as many, and with a Fourier series that is smoother from one line to the next, each time with other random shifts. That changes the given tables of Seebeck coefficients and conductivities by 1% or less, with a coefficient's size taken as at least 86 μV/K and at most 500. Any that it changes by over 5%, or doesn't give, is null, as is an axis's coefficient wherever its conductivity is. So is any mass or power factor that rests on one, or itself changes by over 10%, or whose best doping isn't settled.", "The values without an axis are for grains of all orientations side by side. It can conduct under 5% as well along c as it does at best, so the coefficient there is of little use.", "The highest power factor is sought among the dopings of 10¹⁷ to 10²¹ per cm³ that give the coefficient the carriers' own sign, and leave the Fermi level within 0.5 eV of the gap. At 900 K it is still rising at one of those limits.", "The remaining notes are on the crystal's structure and ground state.", "The crystal lies 15 meV per atom above another structure of this formula, a measured one (COD 2020162) in space group P6_3/m."]}, "run_times": {"this_property": ["r²SCAN+SOC single point with band energies, 2 runs (30 atoms, 32 k-points): 46 s (bands at 32 k-points) and 50 s (bands at 14 k-points) on 16 vCPUs (Intel Xeon).", "r²SCAN+SOC single point with band energies (30 atoms, 32 k-points, bands at 54 k-points): 3.8 min on 16 vCPUs (Intel Xeon).", "BoltzTraP2, band interpolation and Boltzmann transport, 3 runs (30 atoms, 36 bands): from 36 s (40 irreducible k-points) to 43 s (70 irreducible k-points) on 4 vCPUs (AMD EPYC), summing to 2.0 min.", "Together these used 95 vCPU-minutes."]}}